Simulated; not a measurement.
{"formula": "CsMnPO3F3", "space_group": "P2_1", "property": "orbital make-up of the electronic states", "method": {"name": "r²SCAN+U (U = 1.7 eV on Mn), with Löwdin's projections of the states", "program": "our DFT code", "known_error": "In our tests on eleven compounds of Cr to Ni, VASP's U, which acts on other orbitals than our DFT code's, gave the d states 1 to 9 points more of the valence edge, in one made the lowest empty state another band's, and moved the d states' centre up by up to 0.4 eV and the anion's p down by up to 0.6 in the five where those were compared, while another choice of orbitals often changes a share by 10 to 60% of itself."}, "notes": ["Our DFT code projects the states on free atoms' orbitals, made orthogonal by Löwdin's method, and our own script averages over energy, so counts and shares are approximate.", "A shell's centre is the mean energy of the middle 80% of its filled states, over all its element's atoms, and its marks are the means around their 10% and 90% points. Its count includes its share of the bonds, so a formally empty shell has one too.", "What a shell has below the lowest energy that is counted, as in the 2s bands of N, O and F, is left out, so its count can be short.", "Energies are from the valence-band top, and states are counted down to −12 eV, or −17 for Cs 5p. A shell may have gaps between its marks, so its centre is a mean and needn't be a level. Weight in a distant band can pull a mark far out, and the centre too.", "The U lowers the filled states of the shell that it acts on and raises the empty ones, so these figures depend on its size.", "The shares of the highest filled and the lowest empty state are means over any states that are degenerate with them. Those within 0.3 eV can differ, since a flatter band nearby can outweigh that state.", "The rest of the states lies in shells that aren't named, such as most elements' outer s, or in no orbital, as between the atoms. Most metals' empty p shells aren't projected on, so their neighbours' counts and shares take in part of that weight.", "The empty d shell of Cs isn't projected on, so the other atoms' shares take in part of that weight.", "These states are calculated without spin–orbit coupling, which would split Cs 5p.", "The remaining notes are on the crystal's structure and ground state.", "In our tests on oxides, the gap in r²SCAN with a U missed measured ones by 0.5 eV on average, and was about as often too wide as too narrow.", "r²SCAN+U can choose the wrong magnetic order, or give one to a crystal that really has none."], "caution": "The crystal's structure or ground state is in some doubt; see the notes after the results.", "structure": {"cell": {"a": 7.595, "b": 9.949, "c": 7.667, "beta": 100.17}, "sites": [["Cs", "2a", 0.2345, 0, 0.2896], ["Cs", "2a", 0.2576, 0.2478, 0.7848], ["Mn", "2a", 0.0228, 0.8708, 0.7655], ["Mn", "2a", 0.2624, 0.6295, 0.4646], ["P", "2a", 0.1641, 0.632, 0.0518], ["P", "2a", 0.3959, 0.3523, 0.3598], ["O", "2a", 0.0394, 0.7115, 0.9119], ["O", "2a", 0.114, 0.4861, 0.0507], ["O", "2a", 0.1784, 0.7034, 0.2308], ["O", "2a", 0.2045, 0.3045, 0.357], ["O", "2a", 0.4156, 0.5046, 0.3656], ["O", "2a", 0.4782, 0.7773, 0.5017], ["F", "2a", 0.0036, 0.5151, 0.3972], ["F", "2a", 0.1259, 0.7594, 0.5583], ["F", "2a", 0.2337, 0.9386, 0.8778], ["F", "2a", 0.3176, 0.5404, 0.6736], ["F", "2a", 0.3559, 0.6426, 0.0067], ["F", "2a", 0.4404, 0.3103, 0.1759]], "relaxed_in": "r²SCAN+U (U = 1.7 eV on Mn)", "starting_structure": "a measured one from the Crystallography Open Database"}, "values": {"filled_shells": {"Cs 5p": {"electrons_per_atom": 6.0, "centre_eV": -6.2, "lower_mark_eV": -6.6, "upper_mark_eV": -5.1}, "Mn 3d": {"electrons_per_atom": 4.8, "centre_eV": -3.33, "lower_mark_eV": -5.7, "upper_mark_eV": -0.8}, "P 3p": {"electrons_per_atom": 1.0, "centre_eV": -5.72, "lower_mark_eV": -7.4, "upper_mark_eV": -2.5}, "O 2p": {"electrons_per_atom": 5.1, "centre_eV": -3.24, "lower_mark_eV": -6.8, "upper_mark_eV": -1.1}, "F 2p": {"electrons_per_atom": 5.6, "centre_eV": -3.89, "lower_mark_eV": -6.7, "upper_mark_eV": -1.9}}, "shares_within_0.3_eV_of_the_valence_band_top_percent": {"Mn 3d": 46, "O 2p": 30, "F 2p": 19, "P 3p": 1, "the rest": 5}, "shares_within_0.3_eV_of_the_conduction_band_bottom_percent": {"Mn 3d": 60, "F 2p": 18, "O 2p": 15, "P 3p": 1, "the rest": 6}, "shares_of_the_highest_filled_state_percent": {"Mn 3d": 44, "O 2p": 33, "F 2p": 18, "P 3p": 1, "the rest": 4}, "shares_of_the_lowest_empty_state_percent": {"Mn 3d": 60, "F 2p": 18, "O 2p": 14, "P 3p": 1, "the rest": 7}}, "ground_state": {"method": "r²SCAN+U", "program": "our DFT code", "energy_above_hull_meV_per_atom": 0, "magnetic_order": "antiferromagnetic", "kind_of_order_is_decided_in_this_method": false}, "notes_on_the_results": {"notes": ["The highest energy at which Cs 5p holds most of the states is −5.97 eV, with no empty range between that and the next filled states.", "The remaining notes are on the crystal's structure and ground state.", "The magnetic order is undecided, since the lowest states are too close to rank with confidence.", "The gap depends on the order: in r²SCAN+U and on the same k-points, another state, with a net moment of 4.0 μB per formula unit, has a gap that is 0.22 eV narrower.", "The electrons with a U may settle in several states, and this is the lowest that a search found in this cell."]}, "run_times": {"this_property": ["Our DFT code, r²SCAN+U single point with density of states (36 atoms, 48 k-points, 384-point k-mesh for the density of states, spin-polarised): 13 min on 16 vCPUs (AMD EPYC)."]}}